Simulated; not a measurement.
{"formula": "C8H7ClN2", "space_group": "C2/c", "property": "relaxed structure and formation energy", "method": {"name": "r²SCAN+rVV10", "program": "dft", "known_error": "On molecular and organic crystals with hydrogen in our tests, none with a Hubbard U, it put 14 formation energies 0.1 eV per atom below their measured enthalpies, and made volumes 5% too small, on average. Its competing phases and elements may have used any of our builds. Put on one zero, their energies agreed within 0.13 meV per atom in nine of ten, but about one magnetic run in fifty ended in another state."}, "notes": ["The hull is built from a list of measured and predicted phases of these elements, in the same method. Most of those were relaxed by a learned potential and then loosely by DFT, which in a few left the potential's cell as it was.", "The formation energy leaves out zero-point energy, which matters with so much hydrogen.", "The cohesive energy is relative to free atoms, and not to free molecules.", "An organic compound can lie far above the hull and still keep, since its bonds change only over high barriers.", "The groups are judged by their atoms' distances, and leave out bonds to metals.", "A label such as C1 counts that element's sites, in the structure's order.", "The formation energy is relative to graphite, H₂ molecules, N₂ molecules and Cl₂ molecules.", "Our list of phases has no other structure of this formula, so none was compared.", "In a crystal of molecules, the gap in r²SCAN+rVV10 was typically 35 to 45% narrower than by G₀W₀ in our tests."], "values": {"formation_energy_eV_per_atom": 0.013, "energy_above_hull_meV_per_atom": 330, "cohesive_energy_eV_per_atom": 4.93, "band_gap_eV": 3.47, "gap_is_direct": true, "least_direct_gap_eV": 3.47, "density_g_per_cm3": 1.45, "volume_Å3_per_atom": 10.6, "magnetic_order": "none", "covalent_groups_of_non_metals_per_formula_unit": {"C8H7ClN2": 1}, "dimensions_of_bonding": 0, "is_polar": false, "nearest_neighbours_Å": {"C–H": 1.08, "C–N": 1.16, "C–C": 1.38, "C–Cl": 1.74}, "neighbours": {"C1": "3 H at 1.09 Å and 1 N at 1.47 Å", "C2": "2 N at 1.16 and 1.32 Å (179° apart)", "C3": "2 C at 1.38 and 1.39 Å (121° apart) and 1 Cl at 1.74 Å", "C4, C6, C7 and C8": "1 H at 1.08 Å and 2 C at 1.38 to 1.40 Å (C–C–C 119 to 120°)", "C5": "2 C at 1.40 Å and 1 N at 1.41 Å", "H1, H2, H3, H4, H5, H6 and H7": "1 C at 1.08 to 1.09 Å", "N1": "1 C at 1.16 Å", "N2": "3 C (1 at 1.32, 1 at 1.41 and 1 at 1.47 Å)", "Cl": "1 C at 1.74 Å"}, "lowest_mixture_of_other_formulas": [{"formula": "C", "share_of_atoms": 0.444}, {"formula": "NH4Cl", "space_group": "P-43m", "share_of_atoms": 0.333, "formation_energy_eV_per_atom": -0.706, "structure_is_from": "the Materials Project"}, {"formula": "NH3", "space_group": "P2_13", "share_of_atoms": 0.222, "formation_energy_eV_per_atom": -0.365, "structure_is_from": "the Materials Project"}], "energy_above_that_mixture_meV_per_atom": 330}, "structure": {"cell": {"a": 16.863, "b": 5.919, "c": 15.58, "beta": 101.09}, "sites": [["C", "8f", 0.048, 0.1648, 0.3925], ["C", "8f", 0.1072, 0.4926, 0.9573], ["C", "8f", 0.1635, 0.309, 0.6618], ["C", "8f", 0.1737, 0.107, 0.62], ["C", "8f", 0.1907, 0.2781, 0.3884], ["C", "8f", 0.2024, 0.074, 0.3476], ["C", "8f", 0.2243, 0.4695, 0.6773], ["C", "8f", 0.2467, 0.0637, 0.5949], ["H", "8f", -0.0028, 0.2367, 0.4169], ["H", "8f", 0.0314, 0.1424, 0.3218], ["H", "8f", 0.0644, 0.0025, 0.4241], ["H", "8f", 0.1259, 0.0173, 0.1067], ["H", "8f", 0.1551, 0.0521, 0.8351], ["H", "8f", 0.2149, 0.372, 0.2085], ["H", "8f", 0.2455, 0.4058, 0.9378], ["N", "8f", 0.1003, 0.3298, 0.997], ["N", "8f", 0.116, 0.323, 0.4128], ["Cl", "8f", 0.0728, 0.3595, 0.6961]], "relaxed_in": "r²SCAN+rVV10", "before_relaxation": {"source": "a measured one from the Crystallography Open Database", "space_group": "C2/c", "cell": {"a": 17.356, "b": 6.077, "c": 15.869, "beta": 98.73}, "sites": [["C", "8f", 0.0525, 0.1825, 0.3936], ["C", "8f", 0.1086, 0.4845, 0.9564], ["C", "8f", 0.165, 0.2926, 0.6614], ["C", "8f", 0.1767, 0.0996, 0.6201], ["C", "8f", 0.1924, 0.2882, 0.3897], ["C", "8f", 0.2055, 0.0938, 0.3492], ["C", "8f", 0.2229, 0.445, 0.676], ["C", "8f", 0.2474, 0.0606, 0.5944], ["H", "8f", 0.0088, 0.2391, 0.4174], ["H", "8f", 0.039, 0.1717, 0.3328], ["H", "8f", 0.066, 0.0394, 0.4169], ["H", "8f", 0.1369, 0.0039, 0.1096], ["H", "8f", 0.1662, 0.011, 0.8389], ["H", "8f", 0.2142, 0.4236, 0.2031], ["H", "8f", 0.2449, 0.4305, 0.934], ["N", "8f", 0.1, 0.3257, 0.9919], ["N", "8f", 0.119, 0.3308, 0.4144], ["Cl", "8f", 0.0765, 0.3371, 0.6966]]}}, "measured": ["Measured at an unlisted temperature: a = 17.356 Å, b = 6.077 Å, c = 15.869 Å and β = 98.73° (Cunningham et al., Acta Crystallographica C, 1999; COD 2009112). The relaxed volume is 7.8% smaller. In the measured cell, the relaxed fractional coordinates put every atom but H within 0.16 Å of its measured place, and every H within 0.33 Å. A measured place of H is often rough, above all where it was found with X-rays, which hardly see H and put it too near the atom that it is bonded to."], "notes_on_the_results": {"notes": ["DFT reaches this structure both by itself and after a learned potential has taken the relaxation's first steps. No distortion of lower symmetry was looked for, except any that an order of spins or orbitals brings, so the crystal may be unstable against one.", "Its volume ends 8% smaller than in the measured structure from which it began. The calculation leaves out thermal and zero-point expansion.", "The strongest bonds, judged by their lengths, form separate C₈H₇N₂Cl groups, and the shortest contact between those is H–H at 2.28 Å. Between atoms other than H it is Cl–Cl at 3.23 Å.", "No moments survive from a start with parallel spins.", "The band gap is direct, at the zone-boundary point k = (1, 0, 0). Here k is in the reciprocal axes of the conventional cell."]}, "run_times": {"relaxation_and_ground_state": ["The learned potential PET-MAD, first guess at the structure, which DFT may not use (72 atoms): 42 s on 4 vCPUs (AMD EPYC).", "r²SCAN+rVV10 single point, 2 runs (72 atoms, 15 k-points, spin-polarised): 9 to 14 s each on 16 vCPUs (AMD EPYC).", "r²SCAN+rVV10 relaxation, 5 runs (72 atoms): from 7 s (16 k-points, 2 steps) to 31 s (15 k-points, 14 steps) on 16 vCPUs (AMD EPYC), summing to 83 s.", "r²SCAN+rVV10 single point with band energies, 2 runs (72 atoms, 16 k-points): 15 s (bands at 5 k-points) and 24 s (bands at 38 k-points) on 16 vCPUs (Intel Xeon).", "Together these used 41 vCPU-minutes."]}}